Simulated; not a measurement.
{"material": "amorphous SiO₂/largely crystalline HfO₂ with an oxide layer of In", "family": "dipole layers between amorphous silica and largely crystalline hafnia", "design": {"dopant": "In", "codopant": null, "share": 50}, "added_cations_1e14_per_cm2": {"In": 7.26}, "method": "Learned potentials made this structure. NEP89 quenched the two films, and PET-MAD relaxed them, and then, with every mass set to 25 u, melted the middle of the stack at 5000 K, held it at 3200 K for 4.5 ps, cooled it to 1400 K in 9 ps and then to 100 K, and relaxed it. r²SCAN at 500 eV (PAW, Γ point, dipole correction) then relaxed it for up to 12 steps, towards 0.12 eV/Å. Atoms tagged 0 stayed where the potentials put them, and those tagged 2 moved as one body. The undoped stacks' and crystalline oxides' values were calculated beforehand in the DFT code, with the same PAW files. A threshold shift is the vacuum step of a blank, which is the same stack with a layer of HfO₂, less this stack's.", "check_against_measurements": "This method missed its check: for six elements, differences between mean shifts were 0.32 V off, where 0.25 was allowed and predicting no change gives 0.44. That supports a large change's direction, and not its size. The other quantities are unchecked. No measured shift was compared for In.", "limits": "There is no silicon channel, gate metal or fixed charge, and the layer was put at the interface by hand. The potentials have no explicit long-range electrostatics. PET-MAD's energies favour large dipoles more than r²SCAN's do, so it probably exaggerates differences between layers. The slab's free faces can set its gap. The melt's height is fixed by an assumed volume for each oxide, which the added thickness mostly repeats.", "note": "This is one small glass. Its step scatters from glass to glass by 0.6 to 1.2 V, depending on the layer, so only the mean of many is a prediction. A state's shares are as the DFT code divides it among the atoms, and another division would give other shares.", "zero_of_the_shifts": "The blank only adds HfO₂ to HfO₂, which should shift nothing, yet its vacuum step lies 0.26 ± 0.05 V from that of the stack with no layer, for an unknown cause. So the zero of these shifts is unsure by about that much, and those from the blank were mostly more negative than the measured ones. This layer's mean shift is negative from the blank and positive from the stack with no layer, so the calculation doesn't show which way it moves a threshold.", "threshold_shift_of_all_cells_V": {"mean": -0.026, "standard_error": 0.066, "cells": 124, "mean_from_the_stack_with_no_layer": 0.25}, "r2SCAN": {"vacuum_step_hafnia_less_silica_eV": -1.419, "slab_gap_eV": 2.915, "highest_filled_state_shares": {"Si": 0.03, "O": 0.96, "Hf": 0.0, "In": 0.01}, "lowest_empty_state_shares": {"Si": 0.03, "O": 0.55, "Hf": 0.05, "In": 0.36}, "threshold_shift_V": -0.494, "largest_force_left_eV_per_angstrom": 0.101, "dopants": {"In": {"effective_coordination_number": 5.29, "oxygen_bond_angstrom": 2.173, "share_of_its_oxygens_on_Si": 0.47, "share_of_its_oxygens_on_Hf": 0.57}}, "Si_O_Si_bridges": 42, "oxygens_on_one_Si": 12, "O_O_bonds": 0}, "structure_from_the_learned_potentials": {"cell_angstrom": [10.5, 10.5, 29.0], "elements": "Si Si O O O O Si Si O Si Si Si O O Si O O O O O Si Si Si O Si Si O O Si Si O Si O O O O O Si Si O O O O O O O O O O O Si O Si O O O Si O O O Si O O O O O O O O Si Si O O O O O O O O Hf Hf O Hf Hf O O Hf O O Hf Hf O O O Hf O O O O O O O Hf O O Hf Hf Hf Hf O O Hf Hf O O O Hf Hf O O O O O O Hf O O Hf Hf O O O O Hf O O Hf O O O Hf O Hf O In In O O In In O O O O O In O In In O O In O O", "tags": "01010001011101111101010101100000111011110001101110110101101000011001101012222211222222211221121212121111111222211221222111212212121221111122111111111111111111111111", "positions_angstrom": [[0.085, 1.847, 6.41], [0.979, 8.041, 9.428], [5.733, 1.923, 9.073], [1.851, 4.165, 11.775], [9.48, 2.924, 5.779], [9.494, 8.159, 6.35], [8.336, 3.964, 6.406], [9.658, 9.794, 14.739], [6.788, 7.422, 6.121], [3.448, 3.735, 11.633], [6.93, 2.044, 10.183], [4.118, 2.585, 14.317], [6.843, 3.628, 5.832], [3.393, 7.389, 11.956], [4.754, 7.998, 11.326], [4.351, 4.972, 12.064], [5.921, 7.179, 12.035], [9.806, 9.438, 13.149], [8.656, 5.58, 6.302], [8.315, 7.342, 13.065], [0.212, 9.227, 6.702], [0.757, 4.994, 12.647], [4.4, 2.756, 8.678], [9.162, 2.345, 12.676], [8.275, 7.118, 6.782], [8.755, 7.133, 9.882], [1.29, 8.598, 10.945], [4.267, 8.167, 5.339], [3.259, 9.254, 6.089], [3.869, 7.798, 8.458], [1.657, 8.867, 5.978], [5.261, 3.991, 6.092], [5.668, 2.721, 14.95], [7.892, 6.113, 10.835], [2.159, 8.9, 13.608], [4.216, 2.88, 5.467], [3.84, 2.519, 12.694], [5.991, 10.493, 12.342], [7.254, 6.303, 12.392], [3.698, 3.26, 10.07], [1.594, 2.156, 5.861], [10.28, 0.24, 6.214], [2.362, 7.375, 8.885], [4.827, 7.922, 9.735], [10.497, 0.682, 14.956], [8.092, 7.309, 8.402], [8.292, 1.543, 9.432], [5.405, 7.659, 17.876], [7.476, 3.422, 10.937], [3.715, 9.208, 7.66], [9.024, 3.475, 11.539], [8.824, 8.537, 10.721], [5.203, 6.975, 6.018], [6.751, 5.271, 13.558], [8.313, 3.641, 7.987], [7.341, 9.68, 12.471], [8.616, 8.754, 12.312], [0.012, 2.103, 8.012], [10.346, 6.858, 9.565], [4.516, 6.73, 7.458], [3.172, 1.799, 6.138], [5.078, 5.465, 5.393], [3.427, 1.845, 7.749], [1.064, 6.591, 12.717], [9.955, 3.394, 10.19], [3.462, 0.288, 5.582], [4.916, 3.97, 7.705], [3.289, 1.34, 14.975], [6.3, 1.23, 11.412], [9.313, 2.744, 8.88], [1.892, 7.958, 12.335], [0.502, 9.185, 8.32], [0.475, 5.837, 19.407], [4.374, 4.294, 21.848], [1.897, 2.539, 23.606], [4.706, 6.044, 23.66], [9.956, 2.536, 23.66], [1.897, 6.041, 23.607], [5.154, 7.759, 14.735], [9.303, 6.27, 17.838], [3.263, 9.54, 22.133], [7.146, 9.542, 23.604], [5.851, 7.79, 23.234], [0.6, 4.286, 23.235], [4.374, 0.792, 21.849], [1.846, 7.791, 21.647], [0.599, 7.787, 23.234], [8.225, 2.639, 15.878], [5.694, 9.748, 19.344], [0.602, 0.787, 23.236], [8.514, 9.54, 22.133], [0.6, 2.884, 16.425], [5.694, 5.978, 19.817], [9.626, 0.788, 21.848], [1.762, 4.249, 19.565], [7.096, 7.787, 21.647], [2.992, 0.74, 18.024], [1.897, 9.539, 23.606], [0.47, 9.587, 19.888], [7.148, 6.042, 23.607], [8.213, 6.235, 19.757], [3.008, 9.47, 19.92], [6.935, 4.294, 19.382], [5.864, 2.586, 19.329], [3.529, 4.02, 14.836], [1.52, 7.691, 19.577], [1.829, 4.601, 15.933], [3.262, 6.043, 22.133], [5.849, 0.79, 23.235], [4.705, 9.54, 23.66], [7.144, 2.539, 23.605], [4.045, 9.437, 18.045], [9.518, 9.586, 18.47], [9.957, 6.038, 23.658], [1.846, 4.29, 21.65], [8.597, 4.28, 18.039], [8.513, 2.537, 22.134], [8.513, 6.038, 22.132], [4.703, 2.543, 23.661], [8.208, 9.527, 20.04], [2.873, 2.537, 20.093], [5.486, 10.0, 16.491], [9.624, 4.286, 21.849], [8.353, 2.503, 19.932], [3.263, 2.542, 22.133], [7.096, 0.789, 21.648], [2.721, 6.322, 15.241], [5.848, 4.291, 23.236], [9.436, 2.418, 17.984], [7.093, 4.291, 21.65], [8.061, 8.135, 17.896], [1.846, 0.792, 21.648], [9.624, 7.789, 21.846], [6.786, 7.832, 19.518], [0.233, 0.627, 17.865], [0.117, 7.923, 18.09], [6.843, 0.928, 19.588], [3.027, 5.998, 20.021], [4.375, 7.792, 21.846], [9.956, 9.537, 23.66], [1.706, 0.855, 19.546], [8.068, 9.884, 15.222], [4.324, 5.964, 18.332], [7.865, 6.231, 16.242], [9.902, 2.657, 14.542], [6.935, 4.422, 15.689], [8.122, 0.775, 17.968], [4.797, 9.557, 11.759], [3.962, 9.583, 14.587], [4.377, 5.997, 13.832], [2.778, 4.579, 17.788], [0.359, 5.833, 16.556], [2.696, 9.452, 16.26], [5.816, 4.74, 17.564], [5.5, 0.345, 13.838], [1.711, 0.908, 16.275], [0.743, 4.281, 14.134], [6.778, 8.113, 16.059], [6.721, 0.98, 15.586], [9.695, 4.825, 12.199], [10.224, 8.697, 15.739], [1.477, 7.738, 16.071], [2.864, 7.603, 18.023], [0.483, 2.694, 19.263]]}, "structure_after_r2SCAN": {"cell_angstrom": [10.5, 10.5, 29.0], "elements": "Si Si O O O O Si Si O Si Si Si O O Si O O O O O Si Si Si O Si Si O O Si Si O Si O O O O O Si Si O O O O O O O O O O O Si O Si O O O Si O O O Si O O O O O O O O Si Si O O O O O O O O Hf Hf O Hf Hf O O Hf O O Hf Hf O O O Hf O O O O O O O Hf O O Hf Hf Hf Hf O O Hf Hf O O O Hf Hf O O O O O O Hf O O Hf Hf O O O O Hf O O Hf O O O Hf O Hf O In In O O In In O O O O O In O In In O O In O O", "tags": "01010001011101111101010101100000111011110001101110110101101000011001101012222211222222211221121212121111111222211221222111212212121221111122111111111111111111111111", "positions_angstrom": [[0.085, 1.847, 6.41], [0.996, 8.074, 9.415], [5.733, 1.923, 9.073], [1.872, 4.406, 11.597], [9.48, 2.924, 5.779], [9.494, 8.159, 6.35], [8.336, 3.964, 6.406], [9.679, 10.11, 14.595], [6.788, 7.422, 6.121], [3.463, 3.951, 11.51], [6.932, 2.19, 10.151], [4.157, 2.846, 14.199], [6.843, 3.628, 5.832], [3.418, 7.651, 11.95], [4.772, 8.218, 11.268], [4.35, 5.215, 11.894], [5.926, 7.416, 12.004], [9.848, 9.597, 13.055], [8.656, 5.58, 6.302], [8.286, 7.569, 13.025], [0.212, 9.227, 6.702], [0.774, 5.205, 12.472], [4.4, 2.756, 8.678], [9.006, 2.602, 12.612], [8.275, 7.118, 6.782], [8.786, 7.213, 9.86], [1.317, 8.766, 10.865], [4.267, 8.167, 5.339], [3.259, 9.254, 6.089], [3.869, 7.798, 8.458], [1.657, 8.867, 5.978], [5.261, 3.991, 6.092], [5.701, 2.947, 14.817], [7.868, 6.262, 10.824], [2.106, 9.106, 13.557], [4.216, 2.88, 5.467], [3.853, 2.772, 12.593], [6.033, 10.711, 12.252], [7.241, 6.519, 12.342], [3.697, 3.353, 10.008], [1.594, 2.156, 5.861], [10.28, 0.24, 6.214], [2.362, 7.375, 8.885], [4.849, 7.996, 9.7], [10.542, 0.988, 14.704], [8.092, 7.309, 8.402], [8.292, 1.579, 9.482], [5.426, 7.931, 17.666], [7.476, 3.641, 10.744], [3.715, 9.208, 7.66], [8.99, 3.68, 11.424], [8.895, 8.638, 10.649], [5.203, 6.975, 6.018], [6.726, 5.463, 13.463], [8.313, 3.641, 7.987], [7.398, 9.915, 12.236], [8.643, 8.938, 12.216], [0.012, 2.103, 8.012], [10.372, 6.888, 9.591], [4.516, 6.73, 7.458], [3.172, 1.799, 6.138], [5.078, 5.465, 5.393], [3.427, 1.845, 7.749], [1.054, 6.799, 12.6], [9.982, 3.452, 10.144], [3.462, 0.288, 5.582], [4.916, 3.97, 7.705], [3.33, 1.585, 14.815], [6.295, 1.554, 11.474], [9.313, 2.744, 8.88], [1.886, 8.165, 12.27], [0.502, 9.185, 8.32], [0.523, 6.076, 19.175], [4.437, 4.576, 21.594], [1.961, 2.821, 23.352], [4.77, 6.326, 23.406], [10.02, 2.819, 23.406], [1.961, 6.323, 23.352], [5.141, 8.003, 14.598], [9.316, 6.533, 17.598], [3.327, 9.823, 21.879], [7.21, 9.824, 23.35], [5.915, 8.072, 22.98], [0.663, 4.568, 22.981], [4.437, 1.074, 21.595], [1.909, 8.073, 21.393], [0.662, 8.069, 22.98], [8.259, 2.928, 15.735], [5.736, 10.01, 19.148], [0.666, 1.069, 22.981], [8.578, 9.822, 21.878], [0.614, 3.192, 16.244], [5.734, 6.25, 19.59], [9.69, 1.07, 21.594], [1.806, 4.517, 19.331], [7.16, 8.069, 21.393], [3.018, 1.025, 17.804], [1.961, 9.821, 23.352], [0.543, 9.88, 19.586], [7.211, 6.324, 23.353], [8.256, 6.527, 19.512], [3.074, 9.734, 19.696], [6.96, 4.574, 19.157], [5.922, 2.851, 19.104], [3.58, 4.287, 14.71], [1.555, 7.947, 19.341], [1.848, 4.874, 15.747], [3.326, 6.325, 21.879], [5.912, 1.072, 22.981], [4.769, 9.822, 23.405], [7.207, 2.821, 23.35], [4.062, 9.708, 17.853], [9.581, 9.843, 18.165], [10.02, 6.32, 23.403], [1.91, 4.572, 21.396], [8.621, 4.563, 17.826], [8.576, 2.819, 21.88], [8.577, 6.32, 21.878], [4.767, 2.826, 23.407], [8.28, 9.816, 19.771], [2.934, 2.819, 19.845], [5.511, 10.263, 16.349], [9.687, 4.568, 21.595], [8.412, 2.75, 19.68], [3.327, 2.824, 21.878], [7.159, 1.071, 21.394], [2.726, 6.581, 15.016], [5.912, 4.573, 22.982], [9.444, 2.697, 17.778], [7.157, 4.574, 21.396], [8.068, 8.417, 17.637], [1.91, 1.074, 21.394], [9.688, 8.071, 21.591], [6.828, 8.119, 19.285], [0.234, 0.946, 17.623], [0.101, 8.138, 17.935], [6.889, 1.178, 19.345], [3.078, 6.276, 19.779], [4.438, 8.074, 21.592], [10.02, 9.82, 23.405], [1.733, 1.17, 19.307], [8.087, 10.181, 15.005], [4.355, 6.245, 18.104], [7.892, 6.491, 16.024], [9.906, 2.948, 14.384], [6.951, 4.67, 15.524], [8.106, 1.05, 17.678], [4.844, 9.795, 11.613], [3.982, 9.834, 14.459], [4.382, 6.232, 13.675], [2.813, 4.861, 17.563], [0.386, 6.156, 16.292], [2.692, 9.735, 16.093], [5.842, 5.002, 17.35], [5.566, 0.496, 13.758], [1.723, 1.195, 16.067], [0.792, 4.494, 13.947], [6.788, 8.368, 15.848], [6.765, 1.243, 15.504], [9.714, 5.025, 12.039], [10.261, 9.151, 15.74], [1.49, 8.032, 15.794], [2.879, 7.87, 17.782], [0.527, 2.972, 19.042]]}, "run_times": ["melt and quench of 2 cells with the learned potential PET-MAD, 64 runs (164 atoms): 2,241 to 4,167 s each on 4 vCPUs (AMD EPYC, Intel Xeon).", "r²SCAN relaxation, 127 runs (164 atoms): 98 to 1,196 s each on 16 vCPUs (AMD EPYC, Intel Xeon).", "HSE06 single point, 4 runs (164 atoms): 420 to 508 s each on 16 vCPUs (AMD EPYC)."]}